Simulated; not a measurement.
{"formula": "BaYMgNbO6", "space_group": "P1", "property": "spin–orbit splittings at the band edges", "method": {"name": "r²SCAN with spin–orbit coupling", "program": "dft", "known_error": "In our tests on 11 semiconductors with no atom heavier than tellurium, r²SCAN's split-off energies were typically 5% under the measured ones (in Carrier and Wei, arXiv:cond-mat/0403409), while its gaps are usually too narrow, and its spin splittings have had only one test against measurement (Sakano et al., arXiv:1205.3005)."}, "notes": ["The bands, and so the gap, were made self-consistent with spin–orbit coupling, with no atom moved.", "Coordinates of k are in the reciprocal axes of the conventional cell.", "The remaining notes are on the crystal's structure and ground state.", "In a wide-gap oxide of Ti, V, Nb, Ta, Mo or W, the gap in r²SCAN is typically 0 to 15% below the measured edge of absorption, by our tests."], "structure": {"cell": {"a": 5.632, "b": 5.629, "c": 5.639, "alpha": 90.72, "beta": 118.94, "gamma": 119.8}, "sites": [["Ba", "1a", 0, 0, 0], ["Y", "1a", 0.003, 0.5294, 0.4745], ["Mg", "1a", 0.5039, 0.2551, 0.7528], ["Nb", "1a", 0.5042, 0.7502, 0.2547], ["O", "1a", 0.0132, 0.5259, 0.0676], ["O", "1a", 0.4436, 0.901, 0.9331], ["O", "1a", 0.4495, 0.5404, 0.5339], ["O", "1a", 0.5078, 0.4574, 0.0699], ["O", "1a", 0.6213, 0.1138, 0.4898], ["O", "1a", 0.9969, 0.9389, 0.4874]], "relaxed_in": "r²SCAN", "starting_structure": "a calculated one from the Alexandria database"}, "values": {"r²SCAN_gap_without_the_coupling_eV": 3.95, "r²SCAN_gap_with_the_coupling_eV": 3.94, "valence_top_at": "near k = (0.04, 0, −0.04)", "conduction_bottom_at": "near k = (−0.5, 0.04, 0.5)", "valence_spin_splitting_meV": 7, "valence_spin_splitting_coefficient_α_eV_Å": 0.08, "conduction_spin_splitting_meV": 6, "conduction_spin_splitting_coefficient_α_eV_Å": 0.07}, "ground_state": {"method": "r²SCAN", "program": "dft", "energy_above_hull_meV_per_atom": 87, "magnetic_order": "none"}, "notes_on_the_results": {"notes": ["Without the coupling, neither edge is a threefold level that lies clear of the other bands, so no split-off energy is given.", "Spins at the valence edge: the band's two branches lie 6.7 meV apart. The edge lies 0.057 Å⁻¹ from Γ, where time reversal makes them meet, and 2.0 meV higher than the band there. Near Γ they part by 2αk, with a linear coefficient α of 0.08 eV Å along [3 1 1], under 0.05 roughly along [0 2 −3], and next to nothing at right angles to both. The spins mix Rashba's pattern with a radial one. Their component along any one axis makes up at most 86% of their squared length, with each direction of k weighted by its splitting squared. Rashba's pattern makes up 60% of the spins' squared length, with the same weights.", "Spins at the conduction edge: the band's two branches lie 6.1 meV apart. The edge lies 0.057 Å⁻¹ from the zone-boundary point k = (0.5, 0, −0.5), where time reversal makes them meet, and 1.6 meV lower than the band there. Near that point they part by 2αk, with a linear coefficient α of 0.07 eV Å roughly along [1 3 2], under 0.05 roughly along [1 −2 3], and next to nothing at right angles to both. The spins mix Rashba's pattern with a radial one. Their component along any one axis makes up at most 84% of their squared length, with each direction of k weighted by its splitting squared. Rashba's pattern makes up 44% of the spins' squared length, with the same weights."]}, "run_times": {"this_property": ["r²SCAN+SOC single point with band energies (10 atoms, 4×4×4 k-mesh, with a search for the band edges over many further k-points): 24 s on 16 vCPUs (AMD EPYC)."]}}